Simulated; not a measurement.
{"formula": "Cs3Sb2I9", "space_group": "P-3m1", "property": "relaxed structure and ground state", "method": {"name": "r²SCAN-L", "program": "VASP 6.6.1", "in_general": "The crystal is relaxed with density functional theory in VASP, a plane-wave PAW code, using r²SCAN-L, a meta-GGA functional that takes the density's Laplacian in place of the orbitals' kinetic energy, with spin. DFT starts from a learned potential's guess (PET-MAD or PET-OMat) where that lies near the starting structure, and from the starting structure too where the guess goes far. A few collinear magnetic orders are tried wherever a moment survives, and the relaxation keeps the starting symmetry unless such an order lowers it. All this is at 0 K, for perfectly ordered crystals, without zero-point energy, spin–orbit coupling, a Hubbard U or long-range dispersion forces. VASP gives the energies, forces and stresses, and our own optimiser moves the atoms and the cell, with the stress corrected for the finite cutoff. With moments it converges badly in VASP at these settings. In our tests on 16 small magnets a tenth of its runs failed, and only four crystals had a result after four or more hours on 16 CPUs. Four elements that it doesn't take here converged in it to energies that seem too low by over 0.1 eV per atom, and a compound could do the same.", "caveats": ["Spin–orbit coupling, which is left out, may narrow this gap. In our tests on 207 iodides, pooled over methods from PBE and r²SCAN to hybrids and G₀W₀, it took 0.2 eV off the gap in the median, and up to 0.5.", "In our tests this functional took one or more elements, which it isn't run on, to energies that seem too low by over 0.1 eV per atom. A compound could do the same."]}, "values": {"volume_Å3_per_atom": 47.08, "density_g_per_cm3": 4.5, "formation_energy_eV_per_atom": -0.994, "band_gap_eV": 1.6, "least_direct_gap_eV": 1.61, "magnetic_order": "none"}, "structure": {"cell": {"a": 8.515, "c": 10.497}, "sites": [["Cs", "1a", 0, 0, 0], ["Cs", "2d", "1/3", "2/3", 0.3259], ["Sb", "2d", "1/3", "2/3", 0.8106], ["I", "3e", 0.5, 0, 0], ["I", "6i", 0.1678, 0.8322, 0.6625]], "relaxed_in": "r²SCAN-L", "starting_structure": "a measured one from the Crystallography Open Database", "before_relaxation": {"space_group": "P-3m1", "cell": {"a": 8.435, "c": 10.39}, "sites": [["Cs", "1a", 0, 0, 0], ["Cs", "2d", "1/3", "2/3", 0.3257], ["Sb", "2d", "1/3", "2/3", 0.8096], ["I", "3e", 0.5, 0, 0], ["I", "6i", 0.1677, 0.8323, 0.6608]]}}, "measured": ["Measured at an unlisted temperature: a = 8.435 Å and c = 10.390 Å (Zhurnal Strukturnoi Khimii 40, 705, 1999; COD 1520793). The relaxed volume is 3.0% larger. In the measured cell, the relaxed fractional coordinates put every atom within 0.02 Å of its measured place."], "notes_on_the_results": {"notes": ["Relaxed Cs₃Sb₂I₉: space group P-3m1, 14 atoms in the primitive cell, 47.08 Å³ per atom, 4.50 g/cm³", "Neighbours: Cs1 has 12 I (6 at 4.26 and 6 at 4.32 Å) [CsI₁₂ cuboctahedron]. Cs2 has 12 I (3 at 4.21, 6 at 4.26 and 3 at 4.29 Å) [CsI₁₂ cuboctahedron]. Sb has 6 I (3 at 2.89 and 3 at 3.16 Å) [SbI₆ octahedron, angles 85 to 94°]. I1 has 2 Sb at 3.16 Å (180° apart) and 4 Cs (2 at 4.21 and 2 at 4.26 Å). I2 has 1 Sb at 2.89 Å and 4 Cs (2 at 4.26, 1 at 4.29 and 1 at 4.32 Å).", "Formation energy: −0.994 eV per atom, from bcc Cs (space group Im-3m), rhombohedral Sb (space group R-3m) and solid I₂ (space group Cmce).", "Magnetism: no moments survive from a start with parallel spins.", "Band gap (r²SCAN-L): 1.60 eV, indirect, from a point near k = (0.13, 0.07, 0) to Γ. At their nearest, the two edges' k-points lie 0.15 Å⁻¹ apart. The least direct gap is 1.61 eV, at Γ. Spin–orbit coupling, which is left out, may narrow this gap. In our tests on 207 iodides, pooled over methods from PBE and r²SCAN to hybrids and G₀W₀, it took 0.2 eV off the gap in the median, and up to 0.5. Here k is in the reciprocal axes of the conventional cell."]}, "run_times": {"this_calculation": ["VASP, r²SCAN-L single point (14 atoms, 9 k-points, spin-polarised, light settings): 8.1 min on 4 vCPUs (AMD EPYC).", "The learned potential PET-OMat, finite-difference Hessian to precondition DFT's relaxation, 2 runs (14 atoms): 8 to 12 s each on 4 vCPUs (AMD EPYC).", "VASP, r²SCAN-L relaxation, 2 runs (14 atoms): 5.5 min (9 k-points, 4 steps) and 6.6 min (36 k-points, 3 steps) on 16 vCPUs (AMD EPYC).", "VASP, r²SCAN-L single point with band energies (14 atoms, 18 k-points, bands at 58 k-points): 7.5 min on 16 vCPUs (AMD EPYC).", "Together these used 5.8 vCPU-hours."]}}